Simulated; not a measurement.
{"formula": "CrPd15In4", "space_group": "P4/mmm", "property": "electric field gradients and quadrupole couplings", "method": {"name": "r²SCAN", "program": "dft", "known_error": "In our tests on 74 crystals, none a known magnet or with a U, 83 quadrupole couplings lay typically 10% from the measured ones, but small ones can be far off, and in four salts with nearly degenerate d orbitals Fe's Mössbauer splittings were mostly 1.6 to 3 times too large."}, "notes": ["Spin–orbit coupling is left out, which can move the gradients at and beside In. In our tests it moved some heavy elements' by next to nothing, and Bi's in Bi₂Se₃ by over half.", "The gradients are those of the magnetic state, whose order, uneven filling of the orbitals or slight distortion can give a site a gradient or an asymmetry that the structure's symmetry forbids.", "The remaining notes are on the crystal's structure and ground state.", "r²SCAN puts the magnetic metals Cr, Fe and Co too low in energy beside many of their compounds, so one that has been made can seem unstable, most of all where that element is among its competing phases.", "r²SCAN can give a metal moments that are too large, or that the real one lacks, and can choose the wrong order."], "caution": "Some of these results are doubtful; see the notes after them.", "values": {"sites": null}, "structure": {"cell": {"a": 3.973, "c": 19.93}, "sites": [["Cr", "1a", 0, 0, 0], ["Pd", "1c", 0.5, 0.5, 0], ["Pd", "2e", 0, 0.5, 0.5], ["Pd", "2h", 0.5, 0.5, 0.1949], ["Pd", "2h", 0.5, 0.5, 0.3982], ["Pd", "4i", 0, 0.5, 0.0945], ["Pd", "4i", 0, 0.5, 0.297], ["In", "2g", 0, 0, 0.1973], ["In", "2g", 0, 0, 0.3989]], "relaxed_in": "r²SCAN", "starting_structure": "a calculated one from the Alexandria database"}, "ground_state": {"method": "r²SCAN", "program": "dft", "energy_above_hull_meV_per_atom": 23, "magnetic_order": "antiferromagnetic"}, "notes_on_the_results": {"notes": ["The gradients are for atoms at rest. Vzz is the tensor's principal value of largest size, in 10²¹ V/m², and η its asymmetry. C_Q is the size of eQVzz/h, for ¹¹⁵In, which has spin 9/2 and Q = +772 mb (Stone, IAEA, INDC(NDS)-0833, 2021). A site's number counts its element's sites in the structure's order. None is given as a value, since a gradient at In didn't settle.", "The gradient at In1 didn't settle, since its Vzz of about +0.17 changes by 0.13 on a coarser mesh of k-points.", "The gradient at In2 didn't settle, since its Vzz of about +0.15 changes by 0.11 on a coarser mesh of k-points.", "Vzz at other sites: Cr +1.04, Pd1 −3.04, Pd2 −4.11, Pd3 −4.74, Pd4 −5.15, Pd5 −4.23, Pd6 −4.23.", "At another element's site that isn't called unsure, a coarser mesh of k-points may change the gradient by up to a quarter, or by 0.04 × 10²¹ V/m² where it is small."]}, "run_times": {"this_property": ["r²SCAN single point with electric field gradients, 2 runs (40 atoms, spin-polarised): 2.5 min (128 k-points) and 4.0 min (243 k-points) on 16 vCPUs (Intel Xeon)."]}}